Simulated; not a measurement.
{"formula": "Rb2NiF6", "space_group": "Fm-3m", "property": "large polarons", "method": {"name": "r²SCAN+U (U = 2.4 eV on Ni), by Fröhlich's model and Feynman's solution of it, from the band masses, the Born charges and the vibrations at Γ", "program": "dft", "known_error": "In our tests on six simple semiconductors and halides, the electrons' coupling lay within 20% of the value that follows from measurements in five (listed by Devreese, arXiv:cond-mat/0004497) and was half of it in CuCl (whose measured phonon we took from memory), and holes, edges of d or f bands and compounds of Pb, Bi or Po weren't tested."}, "notes": ["Masses are in electron masses, at the polar phonons' energy from each band edge, and α is the Fröhlich coupling. The model leaves out short-range forces, which can trap a carrier whatever its α.", "The remaining notes are on the crystal's structure and ground state.", "In a compound of low-spin Fe, Co or Ni without moments, the gap in r²SCAN+U can be too wide as well as too narrow."], "caution": "Some of these results are doubtful; see the notes after them.", "values": {"electron_frohlich_coupling": 10.8, "electron_polaron_binding_meV": null, "electron_polaron_mass_m_e": null, "hole_frohlich_coupling": 19.1, "hole_polaron_binding_meV": null, "hole_polaron_mass_m_e": null, "mean_longitudinal_polar_phonon_meV": 24}, "structure": {"cell": {"a": 8.408}, "sites": [["Rb", "8c", 0.25, 0.25, 0.25], ["Ni", "4a", 0, 0, 0], ["F", "24e", 0.2117, 0, 0]], "relaxed_in": "r²SCAN+U (U = 2.4 eV on Ni)", "starting_structure": "a measured one from the Crystallography Open Database"}, "ground_state": {"method": "r²SCAN+U", "program": "dft", "energy_above_hull_meV_per_atom": 0, "magnetic_order": "none"}, "notes_on_the_results": {"notes": ["ε∞ is 2.24 and ε₀ is 4.57, and 1/ε∞ − 1/ε₀, as a mean over directions, is 0.227. The longitudinal polar modes that screen most lie between 18 and 84 meV. One mean stands for them only roughly.", "Electrons, at X: the conductivity mass is 3.6, and α uses ⟨√m⟩² = 3.6. Summed over the polar modes, α is 10.85, and with a mean phonon of 24 meV the length √(ħ/2mω) is 6.7 Å. The polaron is bound by 362 meV, and its mass is 650. The polaron's binding and mass count as no value, since so strongly coupled a carrier may well trap itself and hop, which a large polaron's model doesn't describe.", "Holes, at Γ: the conductivity mass is 10, and α uses ⟨√m⟩² = 11, over 3 bands. Summed over the polar modes, α is 19.06, and with a mean phonon of 24 meV the length √(ħ/2mω) is 3.8 Å. The polaron is bound by 976 meV, and its mass is 39000. With the band's anisotropy, the coupling is taken to add to the polaron's mass as α = 21.52 would in a round band. The bands' mixing, which is left out, would make the polaron heavier. By direction and band, the masses run from about 5.6 to 70 or more, so one mass stands for them only roughly. The polaron's binding and mass count as no value, since so strongly coupled a carrier may well trap itself and hop, which a large polaron's model doesn't describe. At X the valence bands are within 0.02 eV of this edge, which a parabola with that conductivity mass wouldn't be, so the holes' values are rough."]}, "run_times": {"this_property": ["r²SCAN+U DFPT Γ-point phonons, permittivity and Born charges with their ground state (9 atoms, 4×4×4 k-mesh, further k-points of its own for the field's response): 37 s on 4 vCPUs (AMD EPYC).", "r²SCAN+U single point with band energies, 2 runs (9 atoms, 7×7×7 k-mesh): 8 s (bands at 49 k-points) and 17 s (bands at 56 k-points) on 4 vCPUs (Intel Xeon).", "Together these used 4.1 vCPU-minutes."]}}